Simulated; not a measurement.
{"material": "amorphous SiO₂/largely crystalline HfO₂ with an oxide layer of 50% La and 50% Th", "family": "dipole layers between amorphous silica and largely crystalline hafnia", "design": {"dopant": "Th", "codopant": "La", "share": 50}, "added_cations_1e14_per_cm2": {"La": 3.63, "Th": 3.63}, "method": "Learned potentials made this structure. NEP89 quenched the two films, and PET-MAD relaxed them, and then, with every mass set to 25 u, melted the middle of the stack at 5000 K, held it at 3200 K for 4.5 ps, cooled it to 1400 K in 9 ps and then to 100 K, and relaxed it. r²SCAN at 500 eV (PAW, Γ point, dipole correction) then relaxed it for up to 12 steps, towards 0.12 eV/Å. Atoms tagged 0 stayed where the potentials put them, and those tagged 2 moved as one body. The undoped stacks' and crystalline oxides' values were calculated beforehand in the DFT code, with the same PAW files. A threshold shift is the vacuum step of a blank, which is the same stack with a layer of HfO₂, less this stack's.", "check_against_measurements": "This method missed its check: for six elements, differences between mean shifts were 0.32 V off, where 0.25 was allowed and predicting no change gives 0.44. That supports a large change's direction, and not its size. The other quantities are unchecked. No measured shift was compared for Th.", "limits": "There is no silicon channel, gate metal or fixed charge, and the layer was put at the interface by hand. The potentials have no explicit long-range electrostatics. PET-MAD's energies favour large dipoles more than r²SCAN's do, so it probably exaggerates differences between layers. The slab's free faces can set its gap. The melt's height is fixed by an assumed volume for each oxide, which the added thickness mostly repeats.", "note": "This is one small glass. Its step scatters from glass to glass by 0.6 to 1.2 V, depending on the layer, so only the mean of many is a prediction. A state's shares are as the DFT code divides it among the atoms, and another division would give other shares.", "zero_of_the_shifts": "The blank only adds HfO₂ to HfO₂, which should shift nothing, yet its vacuum step lies 0.26 ± 0.05 V from that of the stack with no layer, for an unknown cause. So the zero of these shifts is unsure by about that much, and those from the blank were mostly more negative than the measured ones.", "threshold_shift_of_all_cells_V": {"mean": -0.472, "standard_error": 0.069, "cells": 128, "mean_from_the_stack_with_no_layer": -0.207}, "r2SCAN": {"vacuum_step_hafnia_less_silica_eV": -0.342, "slab_gap_eV": 4.061, "highest_filled_state_shares": {"O": 0.95, "Si": 0.0, "Hf": 0.04, "La": 0.0, "Th": 0.0}, "lowest_empty_state_shares": {"O": 0.61, "Si": 0.14, "Hf": 0.03, "La": 0.1, "Th": 0.11}, "threshold_shift_V": -1.151, "largest_force_left_eV_per_angstrom": 0.105, "dopants": {"La": {"effective_coordination_number": 5.14, "oxygen_bond_angstrom": 2.395, "share_of_its_oxygens_on_Si": 0.21, "share_of_its_oxygens_on_Hf": 0.58}, "Th": {"effective_coordination_number": 5.6, "oxygen_bond_angstrom": 2.299, "share_of_its_oxygens_on_Si": 0.05, "share_of_its_oxygens_on_Hf": 0.8}}, "Si_O_Si_bridges": 44, "oxygens_on_one_Si": 8, "O_O_bonds": 0}, "HSE06_on_that_structure": {"vacuum_step_hafnia_less_silica_eV": -0.384, "slab_gap_eV": 5.073}, "structure_from_the_learned_potentials": {"cell_angstrom": [10.5, 10.5, 30.0], "elements": "O Si Si O O Si Si O O Si O O Si O O O O O Si O O O O O O O O O Si O O Si O O O Si Si O O O Si O O O Si O O Si O O Si Si Si O Si O O O O Si O O Si Si Si O Si Si O O O O Hf Hf O Hf Hf O O O Hf Hf O O O O O O O O O O Hf O O O Hf Hf Hf O O O O O O Hf O Hf O O O O O O O O O Hf Hf Hf O O O Hf O O O Hf O O Hf Hf Hf O O Hf O O Hf O O Hf O Hf O O O La Th O O O O O Th O O O O La O La La Th Th O", "tags": "1000101111101001001100001010101011101111000010000101110001101010001001101211121122121222121222211212211122211212112222212111111212112122221111221111111111111111111111", "positions_angstrom": [[10.479, 0.152, 10.244], [2.773, 7.508, 6.369], [5.548, 6.995, 7.173], [3.584, 1.217, 8.114], [2.907, 0.676, 10.725], [3.217, 6.475, 8.879], [10.337, 4.945, 10.932], [3.183, 0.997, 13.464], [4.981, 9.944, 9.934], [5.342, 9.1, 11.327], [9.832, 3.402, 11.211], [2.497, 7.604, 7.968], [2.894, 0.024, 12.217], [8.548, 8.969, 6.211], [0.393, 4.509, 6.947], [2.21, 3.669, 13.718], [6.854, 7.806, 7.685], [10.115, 5.268, 9.31], [4.122, 0.872, 9.638], [5.524, 7.445, 11.34], [9.142, 8.653, 8.781], [6.147, 5.694, 6.411], [2.276, 0.732, 5.981], [8.913, 0.657, 7.748], [1.422, 4.972, 11.474], [10.33, 0.14, 5.604], [1.487, 9.74, 12.495], [8.212, 4.478, 7.655], [0.245, 9.592, 11.494], [4.796, 1.503, 5.831], [9.555, 5.962, 11.895], [2.027, 4.667, 6.901], [3.313, 6.517, 10.459], [9.255, 9.471, 12.153], [4.942, 2.177, 10.172], [0.05, 9.358, 9.201], [5.956, 3.373, 9.74], [4.098, 9.405, 12.345], [6.638, 9.757, 12.096], [0.389, 1.628, 12.994], [6.69, 4.342, 7.112], [7.545, 0.778, 5.487], [4.416, 7.71, 6.216], [2.776, 3.269, 6.491], [8.038, 10.482, 11.646], [5.593, 3.934, 8.254], [2.401, 5.958, 5.933], [9.656, 5.201, 7.763], [9.346, 6.672, 7.152], [8.335, 1.442, 12.28], [8.824, 0.057, 6.216], [4.685, 6.008, 11.207], [2.293, 5.053, 12.848], [0.644, 8.396, 10.402], [1.202, 10.078, 6.309], [2.55, 5.073, 8.389], [4.798, 6.534, 8.533], [1.759, 6.075, 14.026], [5.612, 4.723, 10.694], [6.364, 1.635, 6.244], [7.446, 2.626, 9.611], [6.475, 1.238, 7.827], [9.616, 2.47, 12.526], [3.366, 1.736, 6.598], [7.773, 1.135, 8.81], [0.888, 9.844, 7.899], [9.521, 3.307, 15.436], [8.456, 7.984, 7.477], [6.737, 3.186, 5.999], [3.933, 5.518, 12.603], [7.8, 0.106, 10.039], [1.851, 8.677, 5.715], [4.476, 3.282, 20.384], [4.488, 2.313, 24.087], [9.71, 2.163, 20.688], [7.941, 3.268, 20.347], [1.0, 8.531, 20.366], [2.736, 1.164, 24.511], [2.692, 6.113, 16.952], [7.868, 7.195, 18.769], [2.734, 10.23, 22.983], [6.24, 10.229, 22.982], [1.172, 4.588, 18.808], [4.487, 3.566, 22.505], [2.44, 2.753, 16.15], [6.239, 8.856, 24.452], [9.737, 8.855, 24.463], [7.998, 8.818, 22.5], [2.72, 7.425, 20.637], [2.735, 6.417, 24.512], [6.246, 9.933, 20.685], [4.487, 0.841, 22.696], [9.735, 4.975, 22.988], [7.987, 6.094, 22.692], [6.238, 1.164, 24.51], [0.99, 9.857, 18.772], [8.015, 8.56, 20.376], [4.487, 7.563, 24.084], [0.986, 3.319, 20.398], [0.979, 8.817, 22.5], [7.989, 3.568, 22.503], [9.742, 9.968, 20.84], [4.147, 9.842, 18.766], [6.204, 4.715, 20.868], [0.986, 0.844, 22.695], [2.734, 4.977, 22.99], [4.486, 6.091, 22.697], [9.771, 0.747, 19.24], [4.577, 4.616, 18.817], [6.238, 3.605, 24.458], [8.267, 9.764, 18.684], [7.989, 0.844, 22.692], [6.035, 9.469, 16.563], [9.766, 7.436, 20.43], [0.986, 3.566, 22.508], [2.733, 8.856, 24.452], [6.237, 6.416, 24.51], [7.989, 2.311, 24.085], [6.237, 4.978, 22.987], [1.562, 1.694, 14.721], [4.488, 8.816, 22.5], [8.132, 3.782, 16.054], [7.323, 7.027, 14.588], [4.454, 8.575, 20.38], [4.488, 7.174, 18.892], [2.707, 2.166, 20.741], [9.741, 4.68, 20.71], [7.988, 7.563, 24.083], [6.218, 2.2, 20.402], [9.733, 3.603, 24.461], [2.827, 5.955, 19.102], [2.658, 0.767, 19.267], [0.984, 7.564, 24.084], [2.775, 4.707, 20.809], [9.734, 6.412, 24.512], [9.737, 10.225, 22.985], [9.737, 1.16, 24.513], [0.984, 6.092, 22.696], [2.256, 4.622, 15.666], [6.256, 7.456, 20.673], [2.689, 9.976, 20.862], [6.179, 6.029, 19.216], [2.737, 3.606, 24.463], [0.986, 2.31, 24.09], [4.396, 4.65, 15.35], [10.231, 1.889, 15.666], [1.171, 7.231, 18.709], [1.66, 8.31, 16.601], [4.492, 10.473, 15.275], [0.117, 4.523, 15.753], [0.953, 1.873, 18.879], [7.718, 4.573, 18.794], [3.788, 8.352, 15.309], [6.17, 6.206, 16.977], [9.795, 5.846, 18.686], [2.253, 0.062, 15.792], [8.155, 1.888, 18.692], [10.036, 7.394, 16.284], [9.25, 3.522, 13.769], [5.993, 3.7, 16.849], [5.58, 1.503, 16.402], [7.848, 8.173, 16.652], [9.493, 6.123, 14.112], [5.14, 6.643, 15.045], [6.174, 0.574, 18.58], [4.252, 1.952, 18.764]]}, "structure_after_r2SCAN": {"cell_angstrom": [10.5, 10.5, 30.0], "elements": "O Si Si O O Si Si O O Si O O Si O O O O O Si O O O O O O O O O Si O O Si O O O Si Si O O O Si O O O Si O O Si O O Si Si Si O Si O O O O Si O O Si Si Si O Si Si O O O O Hf Hf O Hf Hf O O O Hf Hf O O O O O O O O O O Hf O O O Hf Hf Hf O O O O O O Hf O Hf O O O O O O O O O Hf Hf Hf O O O Hf O O O Hf O O Hf Hf Hf O O Hf O O Hf O O Hf O Hf O O O La Th O O O O O Th O O O O La O La La Th Th O", "tags": "1000101111101001001100001010101011101111000010000101110001101010001001101211121122121222121222211212211122211212112222212111111212112122221111221111111111111111111111", "positions_angstrom": [[10.436, 0.159, 10.223], [2.773, 7.508, 6.369], [5.548, 6.995, 7.173], [3.584, 1.217, 8.114], [2.832, 0.714, 10.683], [3.217, 6.475, 8.879], [10.26, 4.945, 10.914], [2.985, 1.143, 13.396], [4.909, 9.937, 9.935], [5.254, 9.118, 11.346], [9.784, 3.384, 11.121], [2.497, 7.604, 7.968], [2.79, 0.108, 12.19], [8.548, 8.969, 6.211], [0.393, 4.509, 6.947], [1.949, 3.709, 13.677], [6.854, 7.806, 7.685], [10.115, 5.268, 9.31], [4.086, 0.88, 9.642], [5.406, 7.465, 11.385], [9.142, 8.653, 8.781], [6.147, 5.694, 6.411], [2.276, 0.732, 5.981], [8.913, 0.657, 7.748], [1.327, 5.034, 11.447], [10.33, 0.14, 5.604], [1.431, 9.754, 12.478], [8.212, 4.478, 7.655], [0.184, 9.613, 11.488], [4.796, 1.503, 5.831], [9.385, 5.961, 11.779], [2.027, 4.667, 6.901], [3.277, 6.521, 10.452], [9.189, 9.488, 12.136], [4.927, 2.175, 10.17], [0.05, 9.358, 9.201], [5.945, 3.372, 9.746], [4.045, 9.539, 12.371], [6.576, 9.748, 12.07], [0.207, 1.569, 12.914], [6.69, 4.342, 7.112], [7.545, 0.778, 5.487], [4.416, 7.71, 6.216], [2.776, 3.269, 6.491], [7.96, 10.474, 11.615], [5.593, 3.934, 8.254], [2.401, 5.958, 5.933], [9.656, 5.201, 7.763], [9.346, 6.672, 7.152], [8.19, 1.458, 12.208], [8.824, 0.057, 6.216], [4.627, 5.994, 11.223], [2.182, 5.083, 12.824], [0.622, 8.409, 10.413], [1.202, 10.078, 6.309], [2.55, 5.073, 8.389], [4.798, 6.534, 8.533], [1.774, 6.159, 13.979], [5.588, 4.732, 10.694], [6.364, 1.635, 6.244], [7.435, 2.62, 9.607], [6.475, 1.238, 7.827], [9.489, 2.472, 12.429], [3.366, 1.736, 6.598], [7.773, 1.135, 8.81], [0.888, 9.844, 7.899], [9.276, 3.439, 15.29], [8.456, 7.984, 7.477], [6.737, 3.186, 5.999], [3.846, 5.451, 12.564], [7.752, 0.072, 10.003], [1.851, 8.677, 5.715], [4.174, 3.423, 20.122], [4.184, 2.454, 23.814], [9.423, 2.291, 20.429], [7.65, 3.393, 20.104], [0.692, 8.688, 20.095], [2.433, 1.306, 24.238], [2.495, 6.317, 16.742], [7.604, 7.321, 18.53], [2.431, 10.371, 22.71], [5.936, 10.37, 22.709], [0.903, 4.718, 18.536], [4.183, 3.707, 22.232], [2.152, 2.849, 16.114], [5.936, 8.997, 24.179], [9.434, 8.996, 24.19], [7.694, 8.959, 22.227], [2.408, 7.578, 20.381], [2.431, 6.558, 24.239], [5.939, 10.077, 20.432], [4.184, 0.982, 22.423], [9.431, 5.116, 22.715], [7.683, 6.235, 22.419], [5.934, 1.305, 24.237], [0.677, 9.994, 18.482], [7.733, 8.688, 20.123], [4.183, 7.704, 23.811], [0.709, 3.437, 20.131], [0.675, 8.958, 22.227], [7.686, 3.709, 22.23], [9.447, 10.11, 20.566], [3.859, 9.991, 18.473], [5.905, 4.849, 20.61], [0.682, 0.986, 22.422], [2.43, 5.118, 22.717], [4.182, 6.232, 22.424], [9.478, 0.895, 18.965], [4.272, 4.771, 18.58], [5.935, 3.746, 24.185], [7.966, 9.901, 18.421], [7.685, 0.985, 22.419], [5.71, 9.493, 16.35], [9.472, 7.569, 20.203], [0.682, 3.707, 22.235], [2.429, 8.998, 24.179], [5.933, 6.557, 24.238], [7.685, 2.452, 23.812], [5.933, 5.119, 22.714], [1.298, 1.794, 14.684], [4.184, 8.957, 22.227], [7.868, 4.018, 15.761], [6.9, 7.16, 14.384], [4.149, 8.734, 20.118], [4.195, 7.323, 18.672], [2.416, 2.296, 20.446], [9.452, 4.805, 20.444], [7.685, 7.704, 23.81], [5.926, 2.338, 20.141], [9.429, 3.744, 24.188], [2.53, 6.119, 18.88], [2.369, 0.915, 18.946], [0.68, 7.706, 23.811], [2.474, 4.841, 20.556], [9.43, 6.553, 24.239], [9.434, 10.366, 22.712], [9.433, 1.301, 24.24], [0.681, 6.233, 22.423], [1.986, 4.72, 15.621], [5.968, 7.607, 20.425], [2.384, 10.131, 20.567], [5.884, 6.182, 18.979], [2.433, 3.747, 24.19], [0.682, 2.452, 23.817], [4.102, 4.7, 15.287], [9.926, 2.003, 15.584], [0.837, 7.359, 18.447], [1.307, 8.445, 16.33], [4.204, 10.594, 15.204], [-0.149, 4.655, 15.632], [0.651, 2.016, 18.613], [7.434, 4.703, 18.561], [3.386, 8.539, 15.126], [5.891, 6.316, 16.81], [9.49, 5.95, 18.482], [1.942, 0.204, 15.731], [7.864, 2.042, 18.429], [9.705, 7.581, 15.819], [9.104, 3.557, 13.61], [5.747, 3.808, 16.678], [5.443, 1.595, 16.213], [7.559, 8.316, 16.404], [8.964, 6.16, 13.957], [4.698, 6.775, 15.003], [5.907, 0.716, 18.392], [3.988, 2.103, 18.491]]}, "run_times": ["melt and quench of 2 cells with the learned potential PET-MAD, 64 runs (166 atoms): 2,621 to 6,286 s each on 4 vCPUs (AMD EPYC, Intel Xeon).", "r²SCAN relaxation, 128 runs (166 atoms): 142 to 2,035 s each on 16 vCPUs (AMD EPYC, Intel Xeon).", "HSE06 single point, 4 runs (166 atoms): 445 to 639 s each on 16 vCPUs (AMD EPYC)."]}